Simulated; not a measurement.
{"formula": "CaCu(SeO3)2", "space_group": "C2/c", "property": "magnetic ground state among collinear orders", "method": {"name": "r²SCAN", "program": "dft", "known_error": "On insulators without a U in our tests, it told rightly whether a magnet has a net moment or is an antiferromagnet in 124 of 135, missed measured ordered moments by 0.4 μB on average, and gave an order to 9 of 22 that really have none. Its competing phases and elements may have used one too. Put on one zero, their energies agreed within 0.13 meV per atom in nine of ten, but about one magnetic run in fifty ended in another state."}, "notes": ["The moments are spins alone, and a site's is that within a sphere whose radius is about 0.4 of its atom's shortest bond.", "A label such as O1 counts that element's sites, in the structure's order.", "r²SCAN binds monovalent Cu in oxides too weakly against divalent Cu and the metal, by about 0.1 eV for each Cu atom in our test against measurement. So it makes Cu₂O unstable against CuO and Cu, though the real one is stable."], "caution": "Some of these results are doubtful; see the notes after them.", "values": {"magnetic_order": "antiferromagnetic", "kind_of_order_is_decided_in_this_method": true, "net_moment_μB_per_formula_unit": 0.0, "site_moments_μB": {"Cu": [0.66, -0.66], "O1": [0.06, -0.06], "O2": [0.07, -0.07]}, "list_of_orders": [{"order": "spins opposed in half of the Cu–Cu pairs at 4.67 Å and half at 7.09 Å", "energy_meV_per_magnetic_atom": -5.7}, {"order": "the ground state's order (spins opposed in half of the Cu–Cu pairs at 4.67 Å and all at 7.09 Å)", "energy_meV_per_magnetic_atom": -5.7}, {"order": "spins opposed in half of the Cu–Cu pairs at 4.67 Å and none at 7.09 Å", "energy_meV_per_magnetic_atom": -5.6}, {"order": "spins opposed in all of the Cu–Cu pairs at 4.67 Å and all at 7.09 Å", "energy_meV_per_magnetic_atom": -0.3}, {"order": "parallel spins", "energy_meV_per_magnetic_atom": 0}]}, "structure": {"cell": {"a": 7.808, "b": 5.124, "c": 14.175, "beta": 89.73}, "sites": [["Ca", "4e", 0, 0.0669, 0.25], ["Cu", "4a", 0, 0, 0], ["Se", "8f", 0.148, 0.4989, 0.0974], ["O", "8f", 0.0483, 0.2039, 0.6114], ["O", "8f", 0.0272, 0.2926, 0.4135], ["O", "8f", 0.2041, 0.428, 0.2076]], "relaxed_in": "r²SCAN", "starting_structure": "a calculated one from the Open Quantum Materials Database"}, "ground_state": {"method": "r²SCAN", "program": "dft", "energy_above_hull_meV_per_atom": 4}, "notes_on_the_results": {"notes": ["By their coarse meshes of k-points, the list's energies can be several meV off.", "Spins are opposed in half of the Cu–Cu pairs at 4.67 Å and in all at 5.12 Å. The spins form alternating (112) layers, 3.7 Å apart.", "No state is clearly lower than this one, of those found from 11 collinear starts. The list's distances and energies, per Cu, are from rougher runs with fewer k-points, on the structure relaxed from parallel spins. With the full k-points, and relaxed only where that promised a gain, this state lies 5.7 meV per Cu below parallel spins. Relaxing this order promised next to no gain, so its structure is the one to which the parallel start relaxed. The list leaves out further states, from −0.3 up.", "Without a U, the gap in r²SCAN of a compound with moments on an open d shell can be several times too narrow."]}}